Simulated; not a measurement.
{"formula": "Cd2SiAs4", "space_group": "Pnma", "property": "doping limits", "method": {"name": "r²SCAN supercells of the charged native defects, at one k-point, corrected for their size, and set against HSE06's band edges", "program": "VASP 6.6.1, with our DFT code for the band edges and the permittivity, and pydefect 0.10.1 for the correction", "known_error": "Where two crystals' limits differed by 0.75 eV or more, the one with the lower value had reached the higher measured carrier density in 26 of 26 p-type pairs, mostly against three oxides, and 36 of 47 n-type ones, and in wide gaps the limits can be too hopeful by 0.7 eV or more."}, "notes": ["The limits are from vacancies of Cd, Si and As; interstitial Cd, Si and As; the antisites Cd on Si, Cd on As, Si on Cd, Si on As, As on Cd and As on Si. Net charges are in brackets, with any spin. The elements' usual charges are no guide here, so each is taken with its electrons paired at growing charges of both signs, up to one that is too great for it, and beyond 4 only as far as its ions' full charges lead. Unpaired electrons are tried where one of those states has a level for them. A listed state needn't be the defect's stable one anywhere in the gap, and at a high charge may include carriers that the host traps beside it. A defect that rebuilds its bonds in a way that wasn't calculated may cost less, which would make a limit too hopeful. The supercell has 56 atoms, and its images lie 10.4 Å apart. There, at one mean-value k-point, away from Γ, VASP relaxed 193 defect structures with PBEsol, and then, with r²SCAN, each defect's best at each charge that it held. A relaxation stops, often at its first step in the second functional, once it is predicted to gain under 4 meV more in the first or 8 meV in the second, and that gain is counted. One that runs out of steps may have up to 50 meV left. The size correction (after Kumagai and Oba) uses a static permittivity of 15.3 to 17.7 by axis.", "A limit is the Fermi level at which the first of these native defects costs nothing, and says nothing of whether a dopant dissolves or is shallow."], "structure": {"cell": {"a": 7.279, "b": 7.362, "c": 12.652}, "sites": [["Cd", "8d", 0.0986, 0.0158, 0.13], ["Si", "4c", 0.4187, 0.25, 0.9195], ["As", "4c", 0.1049, 0.25, 0.9625], ["As", "4c", 0.1099, 0.25, 0.4264], ["As", "8d", 0.0389, -0.005, 0.673]], "relaxed_in": "r²SCAN", "starting_structure": "a guess, made by putting other elements into another crystal's structure, and relaxing or resizing it with learned potentials"}, "values": {"host_band_gap_eV": 0.77, "p_type_limit_above_valence_band_eV": -0.55, "n_type_limit_below_conduction_band_eV": 0.07, "growth_for_these_limits": "the best for each doping"}, "ground_state": {"method": "r²SCAN", "program": "our DFT code", "energy_above_hull_meV_per_atom": 6, "magnetic_order": "none"}, "notes_on_the_results": {"notes": ["Aligned by the mean electrostatic potential, HSE06's valence-band top lies 0.13 eV below r²SCAN's, and its conduction-band bottom 0.14 eV above r²SCAN's, whose gap is 0.50 eV with the supercell's settings. The chemical potentials are bounded by the crystal's competing phases, calculated in our DFT code with r²SCAN at 0 K. Any lower form of its own formula is ignored. These energies put the crystal 6 meV per atom above its competing phases of other formulas, which is within the functional's error, so it is taken as level with them, which narrows the chemical potentials' range or fixes them.", "p-type limit: −0.55 eV, counted from the valence-band top into the gap, and so inside the band. Only with the Fermi level there would As on Si (+) cost nothing. This is with chemical potentials, counted from the elements at 0 K, of −0.23 eV for Cd, −0.37 eV for Si and −0.11 eV for As, in equilibrium with solid CdAs₂ from the Materials Project, solid CdSiAs₂ from the Materials Project and solid Cd₃As₂ from the Materials Project.", "In that growth, with the Fermi level at the valence-band top, the formation energies, in the order in which the donors would pin it, are 0.55 eV for As on Si (+), 1.74 eV for interstitial Cd (2+), 1.94 eV for Si on Cd (2+), 3.32 eV for Cd on As (3+), 4.54 eV for interstitial Si (4+), 3.73 eV for interstitial As (3+), 3.89 eV for interstitial Si (3+, spin 1/2), 4.69 eV for Si on As (3+), 3.15 eV for interstitial Si (2+), 1.61 eV for As on Cd (+), 1.64 eV for the Si vacancy (+, spin 1/2), 3.28 eV for interstitial As (2+, spin 1/2), 3.47 eV for the Si vacancy (2+), 1.95 eV for Si on As (+), 2.00 eV for Cd on As (+), 2.03 eV for Si on Cd (+, spin 1/2), 2.14 eV for the As vacancy (+), 2.20 eV for interstitial As (+) and 3.43 eV for interstitial Si (+, spin 1/2). Where a defect costs more at a greater charge, by these energies it never takes that charge with the Fermi level in the gap. As on Si (+) has 4 As at 2.46 Å, where Si had 4 As at 2.35 to 2.39 Å.", "n-type limit: 0.07 eV, counted from the conduction-band bottom into the gap. With the Fermi level there, the Cd vacancy (2−) and Cd on Si (2−) cost nothing. By HSE06's edges that is too near the edge to tell whether n-type doping is hindered. This is with chemical potentials, counted from the elements at 0 K, of −0.24 eV for Cd, −0.37 eV for Si and −0.10 eV for As, in equilibrium with solid CdAs₂ from the Materials Project and solid CdSiAs₂ from the Materials Project.", "In that growth, with the Fermi level at the conduction-band bottom, the formation energies, in the order in which the acceptors would pin it, are −0.15 eV for the Cd vacancy (2−), −0.15 eV for Cd on Si (2−), 1.21 eV for Cd on As (3−), 1.75 eV for the Si vacancy (4−), 1.38 eV for the Si vacancy (3−, spin 1/2), 1.38 eV for the As vacancy (3−), 0.54 eV for Si on As (−), 1.40 eV for Cd on As (2−, spin 1/2), 1.44 eV for the As vacancy (2−, spin 1/2), 1.58 eV for the Si vacancy (2−, spin 1), 2.64 eV for interstitial As (3−), 0.97 eV for As on Si (−), 1.06 eV for As on Cd (−), 1.16 eV for Cd on As (−), 2.36 eV for interstitial As (2−, spin 1/2), 2.47 eV for Si on Cd (2−), 2.48 eV for interstitial Si (2−), 1.34 eV for the As vacancy (−), 1.66 eV for the Si vacancy (−, spin 1/2), 1.76 eV for interstitial As (−) and 2.21 eV for Si on Cd (−, spin 1/2). Where a defect costs more at a greater charge, by these energies it never takes that charge with the Fermi level in the gap. Around the Cd vacancy (2−), its 4 nearest As (at first 2.69 to 2.73 Å away) move by up to 0.2 Å inwards.", "The Cd vacancy (2+), the Cd vacancy (+), the Si vacancy (4+), the Si vacancy (3+), the As vacancy (3+), the As vacancy (2+), interstitial Cd (4+), interstitial Cd (3+), Cd on Si (2+), Cd on Si (+), Cd on As (5+), Cd on As (4+), Si on Cd (4+), Si on Cd (3+), Si on As (5+), Si on As (2+), Si on As (4+), As on Cd (3+), As on Cd (2+), As on Si (3+) and As on Si (2+) are left out, since each doesn't hold that charge here, and takes electrons from the valence band or from distant atoms. The Cd vacancy (4−), the Cd vacancy (3−), interstitial Cd (2−), interstitial Cd (−), interstitial Si (4−), interstitial Si (3−), Cd on Si (4−), Cd on Si (3−), Si on Cd (4−), Si on Cd (3−), Si on As (3−), Si on As (2−), As on Cd (3−), As on Cd (2−), As on Si (3−) and As on Si (2−) are left out, since each doesn't hold that charge here, and gives electrons to the conduction band or to distant atoms. Whether a defect holds a charge was tested only in PBEsol or r²SCAN, so a state that is left out might be held with the Fermi level between r²SCAN's band edge and HSE06's. Both limits lie beyond r²SCAN's own band edges, so such a state could pin the Fermi level sooner. A hole or an electron in a wide orbital that is made of a band's own states is taken to move with that band's edge from r²SCAN to HSE06. The formation energies above include that change, which is 0.26 eV for the Si vacancy (2+), 0.13 eV for the Si vacancy (+, spin 1/2), 0.26 eV for interstitial Si (4+), 0.14 eV for interstitial Si (+, spin 1/2), 0.13 eV for interstitial Si (3+, spin 1/2), 0.26 eV for Si on As (+), 0.26 eV for Si on As (3+), 0.28 eV for the Si vacancy (4−), 0.14 eV for the Si vacancy (−, spin 1/2), 0.14 eV for Cd on As (2−, spin 1/2), 0.28 eV for Si on Cd (2−), 0.14 eV for Si on Cd (−, spin 1/2) and 0.28 eV for As on Si (−).", "The remaining notes are on the crystal's structure and ground state.", "At its size, the gap in r²SCAN is typically 20 to 40% too narrow, by our tests, and can be under half the real one."]}, "run_times": {"this_property": ["Our DFT code, r²SCAN single point (28 atoms, 18 k-points): 19 s on 4 vCPUs (Intel Xeon).", "Our DFT code, HSE06 single point with band energies (28 atoms, 24 k-points, bands at 4 k-points): 5.4 min on 32 vCPUs (Intel Xeon).", "Our DFT code, r²SCAN single point with band energies (28 atoms, 32 k-points, bands at 4 k-points): 17 s on 16 vCPUs (Intel Xeon).", "Our DFT code, r²SCAN DFPT Γ-point phonons, permittivity and Born charges with their ground state (28 atoms, 36 k-points, 144-point k-mesh for the density and further k-points of its own for the field's response): 10 min on 16 vCPUs (Intel Xeon).", "pydefect, finite-size charge corrections, 234 runs: 1 to 3 s each on 4 vCPUs, summing to 9.4 min.", "Its runs, timed or not, include those on the perfect crystal, and any on an element, but not those behind its hull of competing phases."]}}